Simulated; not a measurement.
{"formula": "SiSe2", "space_group": "I-42d", "property": "Bader charges", "method": {"name": "r²SCAN+rVV10, with Bader's analysis of the density", "program": "our DFT code", "known_error": "In our tests on over 100 crystals, our DFT code's and VASP's mean charges of an element differed by 0.01 e in the median, and by about 0.3 e at most, in perchlorates, where our DFT code's match a calculation with all the electrons."}, "notes": ["A Bader charge is not an oxidation state: in a salt it's usually smaller, and in an alloy it also counts how the atoms share the space.", "Our own script averages the atoms' charges, and gives any maximum of the density on a bond between two like atoms of a non-metal or metalloid to those atoms.", "The remaining notes are on the crystal's structure and ground state.", "The gap in r²SCAN+rVV10 is typically 20 to 30% too narrow, by our tests."], "values": {"mean_charges_e": {"Si": 2.18, "Se": -1.09}, "mean_basin_volumes_Å3": {"Si": 8.6, "Se": 34.0}}, "structure": {"cell": {"a": 5.784, "c": 9.17}, "sites": [["Si", "4a", 0, 0, 0], ["Se", "8d", 0.2334, 0.25, 0.125]], "relaxed_in": "r²SCAN+rVV10", "starting_structure": "a calculated one from the Alexandria database"}, "ground_state": {"method": "r²SCAN+rVV10", "program": "our DFT code", "energy_above_hull_meV_per_atom": 0, "magnetic_order": "none"}, "run_times": {"this_property": ["Our DFT code, r²SCAN+rVV10 single point with Bader charges (6 atoms, 245 k-points): 17 s on 4 vCPUs (AMD EPYC)."]}}